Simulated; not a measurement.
{"formula": "CdAlSbPo", "space_group": "R3m", "property": "effective masses", "method": {"name": "r²SCAN+rVV10 without spin–orbit coupling or phonons, as the bare bands' conductivity masses, averaged over each edge's carriers at 300 K", "program": "The DFT code and BoltzTraP2 26.3.1", "known_error": "In our tests on two lead chalcogenides, of whose gaps spin–orbit coupling takes much, masses without it were about four times the measured ones or more."}, "notes": ["A carrier's mass is the harmonic mean over directions.", "The distance to the next band is the least at one k-point, among the states within 0.1 eV of the edge.", "Spin–orbit coupling splits a degenerate valence top, and can make the holes' density-of-states mass lighter.", "The remaining notes are on the crystal's structure and ground state.", "Nearly all the compounds of Po from which the hull is built are copies of like elements' compounds, so a missing competing phase is likelier than usual.", "Without spin–orbit coupling, the gap in r²SCAN+rVV10 of a compound of Pb, Bi or Po can be far wider than the real one, as it is in PbTe and Bi₂Te₃.", "With spin–orbit coupling a gap in r²SCAN+rVV10 is usually too narrow, so it needn't be nearer the real one than the gap without."], "caution": "Some of these results are doubtful; see the notes after them.", "values": {"electron_mass_mₑ": 0.056, "electron_masses_by_direction_mₑ": {"in the ab plane": 0.056, "along c": 0.057}, "electron_density_of_states_mass_mₑ": 0.052, "effective_density_of_conduction_states_at_300_K_per_cm3": 2.9e+17, "conduction_bottom_at": "Γ", "distance_to_the_next_conduction_band_eV": 0.75, "hole_mass_mₑ": 0.4, "hole_masses_by_direction_mₑ": {"in the ab plane": 0.3, "along c": 1.2}, "hole_density_of_states_mass_mₑ": 1.0, "effective_density_of_valence_states_at_300_K_per_cm3": 2.6e+19, "valence_top_at": "Γ", "distance_to_the_next_valence_band_eV": 0.0}, "structure": {"cell": {"a": 4.49, "c": 22.643}, "sites": [["Cd", "3a", 0, 0, 0], ["Al", "3a", 0, 0, 0.4902], ["Sb", "3a", 0, 0, 0.1224], ["Po", "3a", 0, 0, 0.6113]], "relaxed_in": "r²SCAN+rVV10", "starting_structure": "a guess, made by putting other elements into another crystal's structure, with its cell estimated from like compounds, by learned potentials and a fit to DFT's volumes"}, "ground_state": {"method": "r²SCAN+rVV10", "program": "dft", "energy_above_hull_meV_per_atom": 43, "magnetic_order": "none"}, "notes_on_the_results": {"notes": ["Spin–orbit coupling, which is left out, takes much of HSE06's gap, so the real masses may be far from these, and even several times lighter.", "Two bands meet at the valence top, to within 5 meV.", "Spin–orbit coupling may invert these bands, which would make these masses false."]}, "run_times": {"this_property": ["r²SCAN+rVV10 single point with band energies, 4 runs (4 atoms, 196 k-points): from 37 s (bands at 58 k-points) to 52 s (bands at 253 k-points) on 4 vCPUs (Intel Xeon), summing to 2.9 min.", "r²SCAN+rVV10 single point with band energies, 2 runs (4 atoms, 196 k-points, bands at 320 k-points): 10 to 15 s each on 16 vCPUs (Intel Xeon).", "BoltzTraP2, band interpolation and Boltzmann transport (4 atoms, 4 bands, 673 irreducible k-points): 26 s on 4 vCPUs (AMD EPYC).", "Together these used 20 vCPU-minutes."]}}